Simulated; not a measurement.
{"formula": "SrO", "space_group": "Fm-3m", "property": "the elastic constants, and the bulk, shear and Young's moduli", "method": {"name": "small strains, starting from the crystal as relaxed in r²SCAN", "program": "VASP 6.6.1", "run_in": "r²SCAN", "as_run": ["VASP strained the relaxed crystal, in r²SCAN."], "in_general": "The cell is strained slightly along each independent direction, its atoms are relaxed, and the elastic constants are read from the stresses, in the ground state's own method and magnetic order. The moduli are Hill's means for a dense polycrystal at 0 K. They say how a perfect crystal gives at first, and nothing of when it yields or breaks. Our DFT code, VASP or ABINIT gives the forces and stresses, and our own scripts fit the constants to them. Outside our DFT code they also relax the atoms, and they correct VASP's stress for its cutoff."}, "notes": ["VASP strained the relaxed crystal, in r²SCAN."], "values": {"bulk_modulus_in_GPa": 94, "shear_modulus_in_GPa": 60, "Young's_modulus_in_GPa": 148}, "structure": {"cell": {"a": 5.159}, "sites": [["Sr", "4a", 0, 0, 0], ["O", "4b", 0.5, 0.5, 0.5]], "relaxed_in": "r²SCAN", "starting_structure": "a measured one from the Crystallography Open Database"}, "notes_on_the_results": {"notes": ["Elastic constants in GPa (atoms relaxed under strains of about 1%): C₁₁ = 183, C₁₂ = 48.9, C₄₄ = 55.4.", "A polycrystal, by Hill's mean: bulk modulus 93.7 GPa, shear modulus 59.9 GPa, Young's modulus 148 GPa, Poisson's ratio 0.24."]}, "run_times": {"this_calculation": ["The learned potential PET-OMat, finite-difference Hessian to precondition DFT's relaxation, 2 runs (2 atoms): 1 s each on 4 vCPUs (AMD EPYC).", "VASP, r²SCAN relaxation in a fixed cell for the elastic constants, 2 runs (2 atoms, 8×8×8 k-mesh, 1 step): 18 to 19 s each on 4 vCPUs (AMD EPYC).", "Together these used 2.6 vCPU-minutes."]}}